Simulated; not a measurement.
{"kind": "the pinning of a ferroelectric domain wall by a point defect", "material": "ZrO₂", "phase": "the polar orthorhombic phase (Pca2₁), with its long axis a, its polar and spacer layers of oxygen stacked along b, and its polar axis c. Its non-polar parent is taken as the cubic fluorite", "condition": "on its own relaxed lattice", "wall": "180° wall on (010), with the tetragonal pattern kept and the polar layers in register", "domains": "B is A under the operation (−a,b,−c) about a cation's site of the cubic fluorite. The tetragonal pattern is the oxygen columns' alternating shift along a.", "route": "As the wall moves, each oxygen stays within its own tetrahedron of cations.", "defect": "La in place of Zr paired with a vacancy of O, with a charge of +1", "site": "at (0, 0, 0) and (0.25, −0.25, −0.25) of the non-polar parent's cell. The oxygen's site has 3 cation neighbours in A and 3 in B", "method": "Plane-wave PAW DFT at 0 K, with no applied field and no zero-point energy, in our DFT code, whose builds are named with the runs below. The main method is r²SCAN+rVV10, on whose forces the structures were relaxed. The periodic cell has 264 sites and two walls, and is 56 Å long. Its vectors are held at the clean cell's, midway through a step. The defect repeats every 7.3 Å along the wall, one to 54 Å², and every energy is for that area. A uniform background balances its charge, with no correction. Its images make a charged sheet, whose field can attract a wall that is more polarisable than a domain. One wall was put at 4 places, 5.1 Å apart. At each, the defect began on its own site, wherever the switching had carried that, and its diffusion wasn't searched. Deep in a domain the defect lies 15.9 Å or more from either wall. Each time DFT relaxed it, the learned potential PET-MAD then relaxed 11 shaken copies, and DFT tried the lowest other forms that it found, and those from the wall's other places, if any. PET-MAD also relaxed up to 21 starts each time with one nearby oxygen moved by about 1 Å. DFT tried up to three low forms from those, and any like forms from the other places, short of a hop, which lowered none of the structures. Switching carries one part of the defect along, and a wall that leaves it behind wasn't calculated. A wall's stated distance leaves out any slide or lean of under a fifth of a step. At its lowest place, the host's moves and any empty site count from a clean cell whose wall lies only about there, which can shift them by 0.1 Å or more. A climbing elastic band joins each place to the next. It began on the clean wall's path, and on another too where PET-MAD found a lower one from other orders of the moving rows. The values in r²SCAN, PBEsol, LDA and HSE06 are single points on the main method's structures, stretched to each one's own lattice, which tend to agree better than separate relaxations would. At this wall the LDA can favour the form halfway through a step, where it usually has no point. So its barriers, which count from a band's ends, can lie far under its highest climbs, as they did by 21 to 69% in three alloys that are rich in Zr. VASP 6.6.1 repeated the main method's points, with its own PAW potentials at 600 eV. Our DFT code's energies are on a shifted 2×2×1 k-mesh, at a cutoff of 540 eV (510 in HSE06). Its search for lower electronic states was on for each of those points, which were closed shells, without spin.", "numerical_checks": "For 55 cases in AlN, GaN and ZnO, a cell of 1.5 or 2 times the area, with longer columns, changed 54 bindings by 0.012 eV on average (7% of their mean size, and 0.15 eV at most, though some under 0.04 eV rose by half or more), and one by 0.22 eV, or 46% (GaN's N vacancy with a charge of +3, which took another form in the wider cell). But the barrier through the defect, less the clean wall's, fell in 46 of the 47 that have one, on average by about 100% of its mean size, and in nine enough to change its sign. For three defects in PbTiO₃, at 2.25 times the area, those two changes were 27% and 87%. For six at HfO₂'s Pbca wall, at twice the area, they were 7% and 104%, and for a charged vacancy the second changed sign. At another of HfO₂'s (010) walls three bindings fell by 8 to 38%, most for a charged vacancy that had held the wall partway through a step. So barriers, and such bindings, hold only for the cell that is named. Other walls of fluorites, and the niobates, hadn't been compared so. In 16 cases VASP's bindings on the same structures differed by 4% on average. Three times as many shaken copies changed none of 15 defects in AlN, HfO₂ and PbTiO₃ by over 1 meV, but shakes can miss a lower form altogether. Only fluorites can have had such starts, and the method says if they did. ", "lab_check": "No measured wall energy, barrier or binding energy was found for HfO₂ or ZrO₂, so these values are unchecked. Of the first twelve 180° walls calculated in Hf₀.₅Zr₀.₅O₂, the main method's lowest is the one that is locally Pbca, which is the one that has been imaged (PMC8814215). That is a weak test, since earlier calculations agree. A preprint's line scans find more La at two of HfO₂'s walls than in the domains (arXiv:2603.15041), and our mark, set beforehand, was that La paired with a vacancy binds by over 0.05 eV at more than half of the walls. It does so at four of the six that were calculated, one of them by only 0.07 eV, and the other two give no binding, since the vacancy hops. That too is weak, as it tests only a sign, and our rule for telling a hop was settled after those runs.", "doubts": ["Some of these results are doubtful; see the notes after them."], "frame": "The wall lies in the xy plane, with the domain A above it and B below, and a step moves it upwards, so that B grows. From the non-polar parent, A's cations are shifted against its anions towards +x, and B's towards −x, and at a 90° wall both towards +z as well. A row is a line of atoms along x.", "clean_wall's_barrier_eV": {"r²SCAN+rVV10": 0.096, "r²SCAN": 0.056, "PBEsol": 0.098, "LDA": 0.174, "HSE06": 0.041, "r²SCAN+rVV10 in VASP": 0.099}, "as_the_wall_passes": {"states": ["defect deep in A, after a hop", "wall 2.2 Å below the pair's middle, after a hop", "top of band 1", "wall 9.4 Å above the pair's middle", "defect deep in B"], "energies_eV": {"r²SCAN+rVV10": [0.0, -1.177, 0.225, 0.223, 0.264], "r²SCAN": [0.0, -1.106, 0.228, 0.231, 0.272], "PBEsol": [0.0, -1.118, 0.253, 0.245, 0.282], "LDA": [0.0, -1.17, 0.282, 0.277, 0.32], "HSE06": [0.0, -1.093, 0.282, 0.291, 0.337], "r²SCAN+rVV10 in VASP": [0.0, -1.18, 0.227, 0.225, 0.265]}}, "in_r²SCAN+rVV10": {"clean_wall_energy_mJ_per_m2": 309, "single_domain": {"lattice_Å": {"a": 5.271, "b": 5.06, "c": 5.083}, "change_of_polarisation_as_the_wall_passes_by_Berry_phases_µC_per_cm2": 107.4}, "deep_in_A": {"note": "The defect has left its named site here."}, "deep_in_B": {"La in place of Zr": {"distances_to_the_nearest_counter_ions_Å": [2.26, 2.38, 2.39, 2.39, 2.41, 2.44, 2.78, 3.26], "Bader_charge": 2.12}, "a vacancy of O": {"distances_of_the_nearest_counter_ions_from_the_empty_site_Å": [1.88, 2.32, 2.36, 3.28]}, "from_the_first_part_to_the_second_Å": [-0.75, 0.72, -1.56], "furthest_move_of_a_host_atom": "O, by 0.36 Å"}, "at_the_lowest_of_the_wall's_places": {"note": "The defect has left its named site here."}}, "from_the_last_filled_level_to_the_first_empty_one_on_the_k-mesh_deep_in_A_deep_in_B_and_at_the_lowest_place_eV": {"about": "The charged sheet bends the bands across this cell, which can narrow these by 1 eV or more, and in a squat cell its images can widen them. So they're neither the crystal's gap nor a lone defect's level.", "r²SCAN+rVV10": [3.66, 3.16, 3.65], "HSE06": [4.71, 4.13, 4.7], "with_the_walls_and_no_defect": {"r²SCAN+rVV10": 4.56, "HSE06": 5.69}}, "structure_in_r²SCAN+rVV10": {"about": "The atoms within 3.9 Å of the first-named part of the defect at the lowest of the wall's places, in Å from it. It has hopped there, and a vacancy's centre is still its old site.", "atoms": ["La 0.000 0.000 0.000", "O -1.413 -1.302 1.309", "O 1.350 1.251 1.513", "O 1.216 -1.619 1.363", "O -1.339 1.424 1.482", "O 1.285 1.620 -1.343", "O -1.446 1.454 -1.382", "O 1.857 -1.176 -1.152", "O -1.437 -1.614 -1.290", "Zr 2.423 0.111 -2.580", "Zr 2.500 -0.214 2.548", "Zr 2.586 2.496 0.173", "Zr -2.650 2.499 0.179", "Zr -2.593 -0.169 2.586", "Zr -0.118 -2.552 2.638", "Zr -0.016 2.520 -2.692", "Zr 2.433 -2.773 0.179", "Zr -0.023 2.712 2.528", "O 0.711 -0.733 3.578", "Zr -2.497 -2.776 0.173", "Zr -2.747 0.017 -2.541", "Zr -0.178 -2.745 -2.560"]}, "notes_on_the_results": {"doubts": ["In 2 of the 5 states, which are marked below, an atom has entered the vacancy's cage of counter-ions or gone over halfway to its site, or lies over 1.8 Å off the clean wall's path. Their energies include that hop, so no binding, barrier or difference between the domains is given that would rest on them.", "At 2 of its places the flat wall was no minimum, and all or part of it moved with no barrier."]}, "run_times": ["r²SCAN+rVV10 relaxation of the unit cell in our DFT code, with starts or steps proposed by the learned potential PET-MAD, and its Berry phases (12 atoms): 42 s on 8 vCPUs (AMD EPYC).", "r²SCAN+rVV10 relaxations and elastic bands of a clean wall in our DFT code, with starts or steps proposed by the learned potential PET-MAD and a rough term for long-range fields (132 atoms): 6,799 s on 16 vCPUs (Intel Xeon).", "r²SCAN+rVV10 single points in our DFT code, with a search for lower electronic states, 3 runs (132 to 264 atoms): 1,105 to 2,686 s each on 16 vCPUs (Intel Xeon, Intel Xeon 6975P-C).", "r²SCAN+rVV10 relaxations and elastic bands of the clean wall in the defect's cell, in our DFT code, with starts or steps proposed by the learned potential PET-MAD (264 atoms): 3,686 s on 32 vCPUs (Intel Xeon).", "r²SCAN+rVV10 relaxations of the defect with the wall at one place, in our DFT code, with starts or steps proposed by the learned potential PET-MAD, 6 runs (263 atoms): 641 to 1,630 s each on 16 vCPUs (AMD EPYC, Intel Xeon).", "r²SCAN+rVV10 relaxations in our DFT code, where the defect's forms at the wall's places differed, from each other's (263 atoms): 2,132 s on 16 vCPUs (Intel Xeon).", "a search by the learned potential PET-MAD for forms of the defect with one anion moved far, and r²SCAN+rVV10 relaxations in our DFT code of any low ones, 6 runs: 115 to 601 s each on 16 vCPUs (Intel Xeon).", "r²SCAN+rVV10 elastic bands of one step of the wall, in our DFT code, with starts or steps proposed by the learned potential PET-MAD (263 atoms): 7,950 s on 16 vCPUs (Intel Xeon).", "r²SCAN relaxation of the unit cell in our DFT code, with starts or steps proposed by the learned potential PET-MAD, and its Berry phases (12 atoms): 49 s on 8 vCPUs (AMD EPYC).", "r²SCAN single points in our DFT code, with a search for lower electronic states, 2 runs (263 to 264 atoms): 1,502 to 2,445 s each on 16 vCPUs (AMD EPYC, Intel Xeon).", "PBEsol relaxation of the unit cell in our DFT code, with starts or steps proposed by the learned potential PET-MAD, and its Berry phases (12 atoms): 51 s on 8 vCPUs (AMD EPYC).", "PBEsol single points in our DFT code, with a search for lower electronic states, 2 runs (263 to 264 atoms): 599 to 718 s each on 16 vCPUs (Intel Xeon).", "LDA relaxation of the unit cell in our DFT code, with starts or steps proposed by the learned potential PET-MAD, and its Berry phases (12 atoms): 42 s on 8 vCPUs (AMD EPYC).", "LDA single points in our DFT code, with a search for lower electronic states, 2 runs (263 to 264 atoms): 465 to 689 s each on 16 vCPUs (AMD EPYC, Intel Xeon).", "HSE06 relaxation of the unit cell in our DFT code, with starts or steps proposed by the learned potential PET-MAD (12 atoms): 51 s on 8 vCPUs (AMD EPYC).", "HSE06 single points in our DFT code, with a search for lower electronic states (264 atoms): 11,315 s on 32 vCPUs (Intel Xeon).", "HSE06 single points in our DFT code, with a search for lower electronic states (263 atoms): 161 s on one H100."]}